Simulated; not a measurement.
{"formula": "AlPS4", "space_group": "P222", "property": "electronic permittivity and Born charges", "method": {"name": "HSE06 perturbation theory, with the ions held, on the structure from r²SCAN+rVV10", "program": "dft", "known_error": "In our tests of HSE06 on 19 crystals without moments, the electronic permittivity was typically 2% from the measured one, and at worst 35% too low."}, "notes": ["Those differ slightly, which adds to the error of any difference between the runs, and can by itself fail a check.", "The indices and the reflectance, at normal incidence, hold well below the gap and above the vibrations, and the polarisability is by Clausius and Mossotti's relation. A single permittivity is a mean over directions, and the single index and the reflectance follow from the mean electronic permittivity. The principal indices are listed lowest first, and the birefringence is their spread.", "Tensors have x along a and y in the plane of a and b, and a Born tensor is that of the atom at its site's listed position, with a row for each direction of the field. An element's sites are numbered in the structure's order.", "The structure's stability wasn't tested in HSE06.", "The remaining notes are on the crystal's structure and ground state.", "A real form can lie above another if it is made at high pressure or temperature. DFT can also misrank two forms, as r²SCAN puts rutile above anatase, and hcp Co above bcc.", "The gap in r²SCAN+rVV10 is typically 20 to 30% too narrow, by our tests."], "caution": "Some of these results are doubtful; see the notes after them.", "values": {"electronic_permittivity": 3.7, "refractive_index": 1.92, "principal_refractive_indices": [1.864, 1.941, 1.963], "birefringence": 0.099, "reflectance_below_the_gap": 0.1, "electronic_polarisability_Å3_per_formula_unit": 17.1, "electronic_permittivity_tensor": [[3.77, 0, 0], [0, 3.85, 0], [0, 0, 3.48]], "born_charges_e": [{"site": "Al1", "mean": 2.14, "tensor": [[4.06, 0, 0], [0, 1.09, 0], [0, 0, 1.26]]}, {"site": "Al2", "mean": 2.12, "tensor": [[1.04, 0, 0], [0, 3.83, 0], [0, 0, 1.49]]}, {"site": "P1", "mean": 2.29, "tensor": [[3.51, 0, 0], [0, 1.54, 0], [0, 0, 1.83]]}, {"site": "P2", "mean": 2.39, "tensor": [[1.51, 0, 0], [0, 4.01, 0], [0, 0, 1.66]]}, {"site": "S1", "mean": -1.11, "tensor": [[-1.85, 0.2, -0.19], [0.16, -0.68, 0.27], [-0.15, 0.34, -0.79]]}, {"site": "S2", "mean": -1.13, "tensor": [[-0.68, -0.15, -0.36], [-0.14, -1.94, -0.15], [-0.41, -0.13, -0.77]]}]}, "structure": {"cell": {"a": 5.639, "b": 5.643, "c": 9.51}, "sites": [["Al", "1a", 0, 0, 0], ["Al", "1f", 0.5, 0, 0.5], ["P", "1b", 0.5, 0, 0], ["P", "1h", 0.5, 0.5, 0.5], ["S", "4u", 0.275, 0.2076, 0.8816], ["S", "4u", 0.2889, 0.2761, 0.3838]], "relaxed_in": "r²SCAN+rVV10", "starting_structure": "a measured one from the Crystallography Open Database"}, "ground_state": {"method": "r²SCAN+rVV10", "program": "dft", "energy_above_hull_meV_per_atom": 23, "magnetic_order": "none"}, "notes_on_the_results": {"notes": ["The field's k-mesh was a little too coarse. So HSE06's response is corrected by two thirds of the change that r²SCAN shows from that mesh to a converged one, since HSE06's electronic permittivity changed by about that share in our tests. Uncorrected, the mean electronic permittivity is 3.61.", "The remaining notes are on the crystal's structure and ground state.", "Its volume ends 5% larger than in the measured structure from which it began, which is beyond the usual error.", "The crystal lies 23 meV per atom above another structure of this formula, one built by analogy with a form of GaPS₄, in space group P2_1/c."]}, "run_times": {"this_property": ["HSE06 single point (12 atoms, 8 k-points): 10 s on 16 vCPUs (AMD EPYC).", "HSE06 DFPT permittivity and Born charges with their ground state (12 atoms, 8 k-points): 6.0 min on 16 vCPUs (AMD EPYC).", "r²SCAN DFPT permittivity and Born charges with their ground state (12 atoms, 8 k-points): 49 s on 4 vCPUs (AMD EPYC).", "r²SCAN DFPT permittivity and Born charges with their ground state (12 atoms, 36 k-points, further k-points of its own for the field's response): 18 s on 16 vCPUs (AMD EPYC).", "Together these used 1.8 vCPU-hours."]}}